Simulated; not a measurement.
{"material": "amorphous Al₀.₆Si₀.₄O₁.₇ on InAs", "family": "amorphous insulators on silicon, germanium and other cubic channels", "design": {"channel": "InAs", "host": "Al", "guest": "Si", "share": 0.4, "nitrogen": 0}, "what": "one cell of amorphous Al₀.₆Si₀.₄O₁.₇", "formula": "Al26O73Si17", "method": "Quenched from the melt with the learned potential PET-MAD, which also gave the vibrations, and relaxed with its cell in r²SCAN (our DFT code). The gap with vibrations is from one snapshot, so its difference from the gap at rest is noisy. A gap is at Γ. It passes over one filled level for every 20 anions, and up to as many empty ones that are spread over fewer than ten atoms. The optical permittivity is from r²SCAN in VASP.", "check_against_measurements": {"summary": "This method failed its check, against internal photoemission from one group on 12 channels and photoemission from seven groups on silicon. Between channels, a change in the insulator's conduction edge over the channel's valence edge was 0.68 eV off (root mean square), where 0.5 was allowed and predicting no change gives 0.70. A change of insulator was 0.69 eV off for electrons, against 0.64, and 0.87 for holes, against 0.92. Without silica, both were about twice as far off as predicting no change. Against internal photoemission, the conduction edges of insulators other than silica lay 0.5 eV too low on silicon, on average, and 0.5 eV too high on germanium. Barriers for holes were 0.7 eV too high on average, and Al₂O₃'s and HfO₂'s on silicon 0.9 to 2.3 eV too high. Nine of the alloy channels weren't compared, SiGe among them. The channel's gap, which the barrier for electrons subtracts, is unchecked, as are the density, the permittivity and the bonds.", "properties": {}}, "caveats": ["By our own rule, a cell is partly crystallised if its cations' strongest Bragg peak is over half a perfect crystal's. Glassy ones have 0.15 to 0.4 of it, and some lie between.", "The hybrid's gaps of these glasses can miss those of real films by about 2 eV either way. Silica's is 9.9 eV against a measured 8.9 (Afanas'ev and Stesmans, 2000)."], "quench_ps": 13.8, "partly_crystallised": false, "density_g_cm3": 2.282, "optical_permittivity_zz": 2.23, "gap_ev": {"r2scan": 4.429, "hse06": 5.529, "dielectric_dependent_pbe0": 8.296, "dielectric_dependent_pbe0_with_vibrations": 8.14}, "cations": {"Al": {"anions_around": 4.154, "median_bond_angstrom": 1.779}, "Si": {"anions_around": 4.0, "median_bond_angstrom": 1.617}}, "largest_force_left_ev_angstrom": 0.062, "structure_from_learned_potential": {"lattice_angstrom": [[11.975, 0.0, 0.0], [0.0, 11.975, 0.0], [0.0, 0.0, 11.975]], "sites_fractional": [["O", 0.3217, 0.9954, 0.29], ["O", 0.0865, 0.9054, 0.5977], ["O", 0.6074, 0.9937, 0.305], ["O", 0.7688, 0.8639, 0.9489], ["Al", 0.313, 0.6711, 0.1324], ["Al", 0.2817, 0.4435, 0.5825], ["Al", 0.7237, 0.6794, 0.1753], ["Al", 0.4811, 0.4907, 0.3876], ["O", 0.3299, 0.6179, 0.273], ["O", 0.1564, 0.4624, 0.2594], ["O", 0.3232, 0.9829, 0.0708], ["Al", 0.5676, 0.1164, 0.357], ["O", 0.6691, 0.0261, 0.5683], ["O", 0.071, 0.5204, 0.9607], ["Al", 0.928, 0.4805, 0.9663], ["Si", 0.0533, 0.0038, 0.0588], ["Al", 0.8485, 0.6609, 0.7763], ["O", 0.2583, 0.4123, 0.9295], ["O", 0.4177, 0.71, 0.0449], ["Al", 0.6897, 0.5469, 0.3833], ["O", 0.9296, 0.7747, 0.7534], ["Al", 0.0921, 0.4883, 0.1186], ["O", 0.8417, 0.7366, 0.1173], ["Al", 0.732, 0.2643, 0.7389], ["O", 0.3414, 0.9766, 0.8563], ["O", 0.5513, 0.8766, 0.1078], ["Al", 0.9933, 0.3121, 0.7987], ["O", 0.4664, 0.1931, 0.2783], ["O", 0.6152, 0.4315, 0.4382], ["O", 0.6534, 0.2121, 0.4205], ["O", 0.3453, 0.5339, 0.6671], ["O", 0.2748, 0.1683, 0.9544], ["O", 0.9374, 0.3441, 0.9234], ["Al", 0.6548, 0.9127, 0.2027], ["O", 0.6368, 0.6795, 0.0472], ["O", 0.5866, 0.4978, 0.9081], ["O", 0.5522, 0.3258, 0.0585], ["O", 0.6959, 0.9058, 0.7447], ["O", 0.0567, 0.2579, 0.5436], ["Al", 0.3924, 0.2866, 0.3739], ["Si", 0.7497, 0.0149, 0.6791], ["Si", 0.6842, 0.8298, 0.8515], ["O", 0.6591, 0.773, 0.2717], ["Si", 0.1607, 0.2201, 0.6517], ["O", 0.7401, 0.4513, 0.0351], ["O", 0.4856, 0.9614, 0.6734], ["O", 0.3796, 0.7654, 0.7288], ["O", 0.9913, 0.6476, 0.516], ["Si", 0.9674, 0.3564, 0.6021], ["O", 0.1726, 0.6843, 0.6422], ["Si", 0.6332, 0.3838, 0.9647], ["Al", 0.9814, 0.243, 0.1509], ["Si", 0.6037, 0.3046, 0.5036], ["O", 0.1885, 0.6798, 0.4143], ["O", 0.0414, 0.4148, 0.6979], ["O", 0.272, 0.9254, 0.4904], ["O", 0.583, 0.8335, 0.5101], ["O", 0.8801, 0.292, 0.69], ["Si", 0.3726, 0.9503, 0.4059], ["Al", 0.4609, 0.3003, 0.1668], ["O", 0.4677, 0.2915, 0.4967], ["Si", 0.8427, 0.862, 0.0647], ["O", 0.1083, 0.0585, 0.4298], ["Al", 0.4213, 0.8876, 0.7786], ["O", 0.9682, 0.9016, 0.0386], ["O", 0.065, 0.2385, 0.2767], ["O", 0.9131, 0.4358, 0.5083], ["O", 0.7366, 0.5431, 0.2416], ["Si", 0.5566, 0.9534, 0.5633], ["O", 0.1589, 0.5024, 0.5042], ["O", 0.2031, 0.0968, 0.6165], ["O", 0.4509, 0.3982, 0.2791], ["Al", 0.9673, 0.8804, 0.67], ["Al", 0.8155, 0.4373, 0.162], ["O", 0.8452, 0.5801, 0.9007], ["O", 0.9949, 0.1218, 0.0761], ["Al", 0.2924, 0.7454, 0.337], ["O", 0.6567, 0.3117, 0.6238], ["O", 0.2545, 0.3086, 0.6238], ["O", 0.5501, 0.8274, 0.8958], ["O", 0.7825, 0.9457, 0.1491], ["Al", 0.1114, 0.1997, 0.4087], ["Al", 0.5636, 0.7674, 0.3858], ["Si", 0.2045, 0.5344, 0.9377], ["Al", 0.2405, 0.2943, 0.0096], ["Al", 0.2931, 0.6543, 0.7251], ["Al", 0.2317, 0.5318, 0.3662], ["O", 0.2185, 0.5754, 0.0762], ["O", 0.4151, 0.8194, 0.3747], ["O", 0.7054, 0.6985, 0.8207], ["Si", 0.2588, 0.9439, 0.1801], ["Al", 0.6956, 0.589, 0.934], ["O", 0.8741, 0.9831, 0.6426], ["O", 0.1294, 0.9772, 0.1722], ["Si", 0.8826, 0.5684, 0.5403], ["O", 0.8583, 0.3053, 0.189], ["O", 0.3475, 0.4709, 0.4436], ["O", 0.2422, 0.6304, 0.8601], ["O", 0.0956, 0.2131, 0.7676], ["O", 0.1394, 0.9984, 0.9539], ["Al", 0.1894, 0.3157, 0.2337], ["Si", 0.5322, 0.7749, 0.0264], ["O", 0.3121, 0.2972, 0.1423], ["O", 0.2621, 0.8041, 0.2019], ["O", 0.8442, 0.5697, 0.6668], ["Si", 0.161, 0.9954, 0.5358], ["O", 0.4724, 0.0249, 0.4622], ["O", 0.6857, 0.307, 0.8698], ["Si", 0.2714, 0.0345, 0.9518], ["Si", 0.1237, 0.6339, 0.5333], ["O", 0.9437, 0.5012, 0.1189], ["O", 0.1112, 0.3324, 0.0959], ["O", 0.7413, 0.1221, 0.7541], ["O", 0.7876, 0.6122, 0.4582], ["O", 0.5543, 0.6188, 0.3816], ["O", 0.2465, 0.2664, 0.3685]]}, "structure_after_r2scan": {"lattice_angstrom": [[11.872, 0.048, 0.203], [0.048, 12.077, 0.22], [0.203, 0.22, 11.921]], "sites_fractional": [["O", 0.313, 0.9854, 0.2954], ["O", 0.1057, 0.9283, 0.6448], ["O", 0.6076, 0.9976, 0.2906], ["O", 0.7751, 0.8605, 0.9362], ["Al", 0.3085, 0.6692, 0.124], ["Al", 0.2819, 0.4567, 0.5853], ["Al", 0.7241, 0.6781, 0.1716], ["Al", 0.4795, 0.4867, 0.3817], ["O", 0.3313, 0.6138, 0.2644], ["O", 0.1531, 0.461, 0.2619], ["O", 0.3252, 0.997, 0.0756], ["Al", 0.569, 0.1132, 0.3526], ["O", 0.6759, 0.0183, 0.5541], ["O", 0.0648, 0.5151, 0.9626], ["Al", 0.9206, 0.4729, 0.9711], ["Si", 0.0534, 0.0044, 0.062], ["Al", 0.8513, 0.6588, 0.7745], ["O", 0.2614, 0.4214, 0.934], ["O", 0.4158, 0.7041, 0.0327], ["Al", 0.688, 0.5435, 0.3834], ["O", 0.932, 0.7725, 0.7542], ["Al", 0.0862, 0.4865, 0.1213], ["O", 0.8432, 0.7363, 0.1103], ["Al", 0.7306, 0.258, 0.7343], ["O", 0.3511, 0.9889, 0.8601], ["O", 0.542, 0.867, 0.1079], ["Al", 0.9903, 0.3088, 0.8042], ["O", 0.4623, 0.1899, 0.2822], ["O", 0.6135, 0.4254, 0.432], ["O", 0.6522, 0.2077, 0.4153], ["O", 0.3436, 0.5544, 0.6561], ["O", 0.2775, 0.1791, 0.9529], ["O", 0.9368, 0.3386, 0.9313], ["Al", 0.6479, 0.9095, 0.1941], ["O", 0.6368, 0.6769, 0.0449], ["O", 0.5911, 0.4919, 0.9104], ["O", 0.5551, 0.3167, 0.0593], ["O", 0.7, 0.9008, 0.7333], ["O", 0.0632, 0.2651, 0.5499], ["Al", 0.3912, 0.2828, 0.3791], ["Si", 0.7522, 0.0117, 0.6667], ["Si", 0.6873, 0.8277, 0.8447], ["O", 0.6576, 0.7705, 0.2681], ["Si", 0.1679, 0.2302, 0.6573], ["O", 0.7449, 0.4372, 0.0367], ["O", 0.4913, 0.9619, 0.6702], ["O", 0.3704, 0.7769, 0.7382], ["O", 0.9882, 0.6525, 0.5079], ["Si", 0.9692, 0.3597, 0.6064], ["O", 0.1669, 0.6986, 0.631], ["Si", 0.6395, 0.3766, 0.9649], ["Al", 0.9807, 0.2384, 0.1625], ["Si", 0.6029, 0.2982, 0.4998], ["O", 0.1878, 0.682, 0.4046], ["O", 0.0367, 0.4164, 0.7035], ["O", 0.2788, 0.9303, 0.5079], ["O", 0.5845, 0.8281, 0.5077], ["O", 0.8801, 0.29, 0.6936], ["Si", 0.372, 0.9447, 0.4096], ["Al", 0.4594, 0.2962, 0.1687], ["O", 0.4659, 0.2857, 0.5], ["Si", 0.8435, 0.861, 0.0539], ["O", 0.1079, 0.0575, 0.4507], ["Al", 0.422, 0.8943, 0.781], ["O", 0.9697, 0.906, 0.031], ["O", 0.0649, 0.233, 0.2859], ["O", 0.9166, 0.4398, 0.5107], ["O", 0.7323, 0.5409, 0.2393], ["Si", 0.561, 0.9481, 0.5574], ["O", 0.1566, 0.5098, 0.5078], ["O", 0.2228, 0.1157, 0.6142], ["O", 0.4514, 0.3936, 0.2782], ["Al", 0.9746, 0.887, 0.6832], ["Al", 0.8102, 0.4292, 0.1686], ["O", 0.8431, 0.575, 0.8998], ["O", 0.9946, 0.1201, 0.0877], ["Al", 0.2991, 0.7409, 0.3273], ["O", 0.6586, 0.3069, 0.6174], ["O", 0.257, 0.3253, 0.6372], ["O", 0.5525, 0.8293, 0.8929], ["O", 0.7749, 0.9427, 0.1328], ["Al", 0.1117, 0.1967, 0.419], ["Al", 0.5631, 0.7611, 0.3873], ["Si", 0.1975, 0.5387, 0.936], ["Al", 0.2419, 0.3005, 0.0124], ["Al", 0.2854, 0.6689, 0.7183], ["Al", 0.2288, 0.5308, 0.3639], ["O", 0.208, 0.5813, 0.0735], ["O", 0.414, 0.8146, 0.3771], ["O", 0.7052, 0.6971, 0.8177], ["Si", 0.258, 0.9426, 0.1806], ["Al", 0.6928, 0.5881, 0.9307], ["O", 0.881, 0.9831, 0.6355], ["O", 0.1253, 0.9664, 0.1746], ["Si", 0.8815, 0.5708, 0.5369], ["O", 0.856, 0.2998, 0.2034], ["O", 0.3448, 0.47, 0.4418], ["O", 0.2259, 0.6345, 0.851], ["O", 0.0959, 0.2128, 0.7718], ["O", 0.1447, 0.0084, 0.9575], ["Al", 0.1872, 0.3148, 0.2388], ["Si", 0.5304, 0.7715, 0.0226], ["O", 0.311, 0.2977, 0.1446], ["O", 0.2701, 0.8031, 0.1934], ["O", 0.8417, 0.5736, 0.6646], ["Si", 0.1732, 0.0058, 0.557], ["O", 0.4761, 0.0174, 0.4563], ["O", 0.6897, 0.3022, 0.8669], ["Si", 0.2765, 0.0465, 0.9539], ["Si", 0.1213, 0.6412, 0.5273], ["O", 0.9368, 0.4964, 0.1234], ["O", 0.1092, 0.3323, 0.1027], ["O", 0.7348, 0.1158, 0.7413], ["O", 0.7854, 0.6087, 0.4534], ["O", 0.5512, 0.6148, 0.3832], ["O", 0.2448, 0.2657, 0.3742]]}, "run_times": ["r²SCAN and HSE06 on the channel's crystal in our DFT code (8 atoms): 52 s on 16 vCPUs (AMD EPYC).", "melt, quench and vibrations of the glass with PET-MAD, 6 runs (116 atoms): 2,317 to 2,415 s each on 4 vCPUs (AMD EPYC).", "r²SCAN relaxation of the glass in our DFT code, 6 runs (116 atoms): 118 to 211 s each on 16 vCPUs (AMD EPYC, Intel Xeon).", "levels of the glass in our DFT code, once with HSE06 and twice with dielectric-dependent PBE0, 6 runs (116 atoms): 167 to 314 s each on 16 vCPUs (AMD EPYC, Intel Xeon).", "melt and quench of the insulator on the channel with PET-MAD, 10 runs (281 atoms): 688 to 1,924 s each on 16 vCPUs (AMD EPYC, Intel Xeon).", "r²SCAN relaxation of the stack in our DFT code, 10 runs (281 atoms): 250 to 526 s each on 16 vCPUs (AMD EPYC, Intel Xeon)."]}